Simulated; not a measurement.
{"formula": "UB4", "space_group": "P4/mbm", "property": "relaxed structure and ground state", "method": {"name": "HSEsol", "program": "dft", "in_general": "The crystal is relaxed with density functional theory in a plane-wave PAW code, using HSEsol, a hybrid of PBEsol with a quarter of exact exchange at short range, with spin. DFT starts from a learned potential's guess (PET-MAD or PET-OMat) where that lies near the starting structure, and from the starting structure too where the guess goes far. A few collinear magnetic orders are tried wherever a moment survives, and the relaxation keeps the starting symmetry unless such an order lowers it. All this is at 0 K, for perfectly ordered crystals, without zero-point energy, spin–orbit coupling, a Hubbard U or long-range dispersion forces. Here r²SCAN relaxes each crystal first and searches its magnetic orders. HSEsol then relaxes it again on a coarser k-mesh, and its energy is corrected to the usual mesh by the change that r²SCAN shows between the two. In HSE06, where we tested it, that leaves an error of about 2 meV per atom in an insulator, and up to 20 in a metal. Where both functionals give a crystal no moments and a gap of over 0.15 eV, and r²SCAN shows that the coarser mesh displaces its structure, that is corrected in the same way.", "caveats": ["Elemental U has several states of the f electrons in HSEsol, and we haven't checked that the lowest is found. So a formation energy is less sure than usual.", "The moments on uranium are the spins alone, without the orbital moment, which opposes the spin and is usually as large or larger. The real moments on uranium, and their order, may be quite different, and in many such metals they vanish.", "HSEsol keeps HSE06's screening length, which HSE06's authors chose partly by its agreement with 13 solids' measured band gaps."]}, "notes": ["The moments on uranium are the spins alone, without the orbital moment, which opposes the spin and is usually as large or larger. The real moments on uranium, and their order, may be quite different, and in many such metals they vanish.", "Uranium has no stable isotope, so this crystal is radioactive.", "HSEsol began from r²SCAN's result, and ran on a coarser k-mesh. Its energy is corrected to the usual mesh by the change that r²SCAN shows between the two, which in a metal leaves it uncertain by 5 to 20 meV per atom.", "Elemental U has several states of the f electrons in HSEsol, and we haven't checked that the lowest is found. So a formation energy is less sure than usual."], "structure": {"cell": {"a": 7.042, "c": 3.972}, "sites": [["U", "4g", 0.1874, 0.6874, 0], ["B", "4e", 0, 0, 0.2009], ["B", "4h", 0.4126, 0.9126, 0.5], ["B", "8j", 0.0382, 0.1776, 0.5]], "relaxed_in": "HSEsol", "starting_structure": "a measured one from the Crystallography Open Database", "before_relaxation": {"space_group": "P4/mbm", "cell": {"a": 7.08, "c": 3.978}, "sites": [["U", "4g", 0.19, 0.69, 0], ["B", "4e", 0, 0, 0.213], ["B", "4h", 0.414, 0.914, 0.5], ["B", "8j", 0.042, 0.174, 0.5]]}}, "values": {"volume_Å3_per_atom": 9.85, "density_g_per_cm3": 9.48, "formation_energy_eV_per_atom": -0.623, "band_gap_eV": 0.0, "magnetic_order": "ferrimagnetic", "net_spin_moment_μB_per_formula_unit": 0.1, "largest_atomic_spin_moment_μB": 1.83}, "measured": ["Measured at an unlisted temperature: a = 7.080 Å and c = 3.978 Å (Blum and Bertaut, Acta Crystallographica, 1954; COD 1008113). The relaxed volume is 1.2% smaller. In the measured cell, the relaxed fractional coordinates put every atom within 0.05 Å of its measured place."], "notes_on_the_results": {"notes": ["Relaxed UB₄: space group P4/mbm, 20 atoms in the primitive cell, 9.85 Å³ per atom, 9.48 g/cm³", "Neighbours: U has 18 B at 2.69 to 3.00 Å and 5 U (4 at 3.63 and 1 at 3.73 Å). B1 has 5 B (1 at 1.60 and 4 at 1.75 Å) and 4 U at 2.69 Å. B2 has 3 B (2 at 1.69 and 1 at 1.74 Å) and 6 U (4 at 2.86 and 2 at 3.00 Å). B3 has 5 B (1 at 1.69, 2 at 1.75 and 2 at 1.81 Å) and 4 U (2 at 2.71 and 2 at 2.77 Å).", "Formation energy: −0.623 eV per atom, from α-U (space group Cmcm) and α-rhombohedral B (space group R-3m).", "Magnetism: undecided, since HSEsol can't rank its best parallel and opposed orders. The results here are for the one that is ferrimagnetic, with a net moment of 0.10 μB per formula unit (μ₀M = 0.024 T). Spins are opposed in half of the U–U pairs at 3.63 Å and in all at 3.73 Å. The moments within atomic spheres, whose radii are about 0.4 of each atom's shortest bond and so grow with it, are U 1.83 and −1.71 μB. r²SCAN searched the magnetic orders from 12 collinear starts, and its best with opposed spins was then relaxed in HSEsol, as were parallel spins. In HSEsol it lies 21 meV per U below them, give or take 100 on these k-meshes, which is too little to rank them. The order that can't be ranked against this one has a net moment. In r²SCAN itself, the best order with opposed spins lies 47 meV per U below parallel spins.", "r²SCAN had relaxed the crystal to 10.10 Å³ per atom.", "Band gap (HSEsol): none, so it is a metal."], "on_the_method": {"caveats": ["Its ground state is ferrimagnetic by opposed spins, unequal in size or number, on sites that are all alike in the starting structure."]}}, "run_times": {"this_calculation": ["r²SCAN single point, 5 runs (20 atoms): from 21 s (160 k-points, light settings) to 2.2 min (54 k-points, spin-polarised) on 4 vCPUs, summing to 4.5 min.", "r²SCAN single point, 16 runs (spin-polarised): from 17 s (20 atoms, 160 k-points, light settings) to 5.8 min (20 atoms, 450 k-points) on 16 vCPUs, summing to 19 min.", "r²SCAN relaxation, 4 runs (20 atoms, spin-polarised): from 97 s (192 k-points, 7 steps) to 8.1 min (180 k-points, 7 steps) on 16 vCPUs (AMD EPYC), summing to 19 min.", "HSEsol single point, 4 runs (20 atoms, 54 k-points, spin-polarised): 2.0 to 28 min each on 16 vCPUs, summing to 58 min.", "PBEsol+U single point, 4 runs (20 atoms, 12 k-points, spin-polarised): 13 to 56 s each on 4 vCPUs (Intel Xeon), summing to 2.0 min.", "PBEsol+U search for the lowest filling of the orbitals, 2 runs (20 atoms, 12 k-points, spin-polarised, light settings): 28 to 34 s each on 4 vCPUs.", "HSEsol relaxation, 2 runs (20 atoms, 54 k-points, spin-polarised, 6 steps): 8.0 to 43 min each on 16 vCPUs (AMD EPYC).", "Together these used 40 vCPU-hours."]}}